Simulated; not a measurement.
{"material": "amorphous Nb₀.₇Ta₀.₃O₂.₁₄N₀.₂₄ on 4H-SiC", "family": "amorphous insulators on GaN and silicon carbide", "design": {"channel": "4H-SiC", "host": "Nb", "guest": "Ta", "share": 0.3, "nitrogen": 0.1}, "what": "one cell of amorphous Nb₀.₇Ta₀.₃O₂.₁₄N₀.₂₄", "formula": "Nb21Ta9N8O63", "method": "Quenched from the melt with the learned potential PET-MAD, which also gave the vibrations, and relaxed with its cell in r²SCAN (our DFT code). The gap with vibrations is from one snapshot, so its difference from the gap at rest is noisy. A gap is at Γ. It passes over one filled level for every 20 anions, and up to as many empty ones that are spread over fewer than ten atoms. The optical permittivity is from r²SCAN in VASP.", "check_against_measurements": {"summary": "Barriers for holes were compared with 18 photoemission values from three groups, mostly of simple oxides on GaN. A change of insulator within one group's values was 0.63 eV off, against 1.03 eV for predicting no change, but among the metal oxides alone it was hardly better than predicting no change. Barriers for electrons failed the same check (1.6 eV off, no better than no change), and oxynitrides, the interface's own dipole and the other properties are unchecked.", "properties": {"barrier for holes": {"bar": "missed, with an error in a change of 0.63 eV, where 0.5 was allowed and predicting no change gives 1.03", "least_change_taken_as_resolved": "0.65 eV"}}, "failed": {"barrier for electrons": "an error in a change of 1.63 eV, against a bar of 0.50 and 1.60 for predicting no change"}}, "known_limit": "Against 12 measured cases on GaN and SiC, ten of this method's conduction edges were within about 0.8 eV, as often high as low. MgO's was about 3 eV too low, and that of an oxide of Al and Ti 1.5 eV too high. So a change in the barrier for electrons between insulators was no better than predicting none.", "caveats": ["By our own rule, a cell is partly crystallised if its cations' strongest Bragg peak is over half a perfect crystal's. Glassy ones have 0.15 to 0.4 of it, and some lie between.", "The hybrid's gaps of these glasses can miss those of real films by about 2 eV either way. Silica's is 9.9 eV against a measured 8.9 (Afanas'ev and Stesmans, 2000), and MgO's barriers on GaN are 2.3 eV for holes and 0.1 for electrons, against a measured 1.2 and 2.8 (Supardan and colleagues, 2019)."], "quench_ps": 14.4, "partly_crystallised": false, "gap_ev": {"r2scan": 3.127, "hse06": 3.908, "dielectric_dependent_pbe0": 4.33, "dielectric_dependent_pbe0_with_vibrations": 4.289}, "cations": {"Nb": {"anions_around": 5.286, "median_bond_angstrom": 1.942}, "Ta": {"anions_around": 5.111, "median_bond_angstrom": 1.928}}, "largest_force_left_ev_angstrom": 0.042, "structure_from_learned_potential": {"lattice_angstrom": [[11.738, 0.0, 0.0], [0.0, 11.738, 0.0], [0.0, 0.0, 11.738]], "sites_fractional": [["Nb", 0.3619, 0.5016, 0.5887], ["Ta", 0.4787, 0.5843, 0.1462], ["Ta", 0.2151, 0.7928, 0.1307], ["O", 0.7991, 0.4193, 0.4092], ["Ta", 0.9151, 0.8915, 0.0815], ["O", 0.4829, 0.4954, 0.6933], ["O", 0.3839, 0.3943, 0.4618], ["Nb", 0.8568, 0.4915, 0.5423], ["O", 0.482, 0.9834, 0.8784], ["O", 0.1986, 0.6532, 0.0221], ["O", 0.6255, 0.3703, 0.8545], ["Nb", 0.3557, 0.0185, 0.9603], ["O", 0.8734, 0.3576, 0.9148], ["O", 0.1981, 0.5223, 0.4121], ["N", 0.8172, 0.1833, 0.4285], ["Nb", 0.0951, 0.6661, 0.3903], ["O", 0.9297, 0.343, 0.5716], ["Nb", 0.6524, 0.0976, 0.3782], ["Nb", 0.3094, 0.8875, 0.4215], ["Nb", 0.7961, 0.5741, 0.1449], ["O", 0.3947, 0.6144, 0.8714], ["O", 0.8027, 0.5614, 0.9709], ["O", 0.5086, 0.0669, 0.3086], ["O", 0.3689, 0.2726, 0.2583], ["O", 0.9731, 0.7715, 0.3701], ["O", 0.6517, 0.7521, 0.376], ["O", 0.8174, 0.7606, 0.0362], ["O", 0.9496, 0.1722, 0.8369], ["Nb", 0.6004, 0.1422, 0.6852], ["O", 0.9778, 0.5786, 0.4956], ["O", 0.2965, 0.0612, 0.3935], ["Ta", 0.5969, 0.6852, 0.5095], ["Nb", 0.289, 0.7318, 0.8848], ["O", 0.8309, 0.8844, 0.2204], ["O", 0.4765, 0.595, 0.4823], ["N", 0.2828, 0.1193, 0.863], ["Nb", 0.8338, 0.0669, 0.822], ["Nb", 0.738, 0.7152, 0.8955], ["O", 0.2748, 0.8744, 0.2577], ["Nb", 0.293, 0.2424, 0.7584], ["O", 0.5996, 0.1521, 0.5189], ["N", 0.3541, 0.8214, 0.7535], ["Nb", 0.8084, 0.8042, 0.355], ["O", 0.4202, 0.0875, 0.0923], ["O", 0.2558, 0.9301, 0.5747], ["O", 0.1516, 0.6641, 0.237], ["O", 0.2821, 0.6389, 0.6223], ["O", 0.9582, 0.2735, 0.2442], ["Ta", 0.8943, 0.8471, 0.6561], ["O", 0.4804, 0.4845, 0.0253], ["O", 0.8184, 0.8052, 0.5253], ["N", 0.8315, 0.7589, 0.7776], ["O", 0.6484, 0.5843, 0.8393], ["O", 0.2626, 0.1752, 0.6124], ["Ta", 0.7618, 0.4529, 0.8492], ["O", 0.0394, 0.1333, 0.5661], ["O", 0.7237, 0.9628, 0.391], ["Ta", 0.055, 0.1438, 0.2002], ["Nb", 0.1129, 0.5322, 0.0974], ["O", 0.1416, 0.2931, 0.8036], ["O", 0.1896, 0.4328, 0.1895], ["O", 0.4444, 0.8317, 0.452], ["O", 0.0711, 0.0905, 0.3493], ["N", 0.2814, 0.8677, 0.9912], ["O", 0.8137, 0.6562, 0.2783], ["O", 0.6779, 0.0973, 0.8319], ["O", 0.3862, 0.7061, 0.1247], ["Nb", 0.4856, 0.4702, 0.8565], ["O", 0.7569, 0.2153, 0.6723], ["Nb", 0.365, 0.1226, 0.241], ["Nb", 0.1739, 0.1502, 0.4778], ["O", 0.3777, 0.3608, 0.8562], ["Nb", 0.2884, 0.414, 0.3387], ["N", 0.8631, 0.0073, 0.6736], ["Nb", 0.8125, 0.2993, 0.3012], ["O", 0.0817, 0.4503, 0.9657], ["O", 0.6897, 0.2083, 0.2542], ["O", 0.9653, 0.5556, 0.1448], ["Ta", 0.214, 0.7858, 0.6421], ["O", 0.4721, 0.2173, 0.7183], ["O", 0.8756, 0.9608, 0.9334], ["Ta", 0.029, 0.2991, 0.9158], ["O", 0.5766, 0.7611, 0.6501], ["O", 0.8279, 0.4825, 0.7084], ["O", 0.6057, 0.8062, 0.8804], ["N", 0.0619, 0.8394, 0.1012], ["O", 0.5524, 0.9888, 0.6648], ["O", 0.952, 0.0479, 0.1341], ["O", 0.1611, 0.7243, 0.7956], ["Nb", 0.511, 0.8646, 0.7582], ["O", 0.7198, 0.5859, 0.5392], ["O", 0.4079, 0.5052, 0.2634], ["Nb", 0.8852, 0.1901, 0.5714], ["O", 0.0695, 0.2286, 0.0473], ["O", 0.1845, 0.2846, 0.4022], ["N", 0.199, 0.7589, 0.462], ["O", 0.7711, 0.4264, 0.1853], ["O", 0.2773, 0.3975, 0.6613], ["O", 0.0509, 0.8212, 0.6373], ["O", 0.6347, 0.6243, 0.1415], ["O", 0.2123, 0.1065, 0.1756]]}, "structure_after_r2scan": {"lattice_angstrom": [[11.176, 0.163, -0.084], [0.163, 11.89, 0.304], [-0.084, 0.304, 11.869]], "sites_fractional": [["Nb", 0.3426, 0.5071, 0.5784], ["Ta", 0.4834, 0.5662, 0.1441], ["Ta", 0.2218, 0.79, 0.1331], ["O", 0.8183, 0.4267, 0.408], ["Ta", 0.9066, 0.8966, 0.0885], ["O", 0.461, 0.5072, 0.6973], ["O", 0.4118, 0.3897, 0.4749], ["Nb", 0.8623, 0.4919, 0.5441], ["O", 0.465, 0.9851, 0.8623], ["O", 0.1821, 0.6621, 0.0188], ["O", 0.622, 0.3787, 0.8549], ["Nb", 0.3518, 0.0199, 0.9606], ["O", 0.8722, 0.3624, 0.9297], ["O", 0.2277, 0.5177, 0.4213], ["N", 0.8209, 0.199, 0.4356], ["Nb", 0.1053, 0.6613, 0.393], ["O", 0.9334, 0.3421, 0.5842], ["Nb", 0.6687, 0.1029, 0.3792], ["Nb", 0.3178, 0.8884, 0.4118], ["Nb", 0.8044, 0.5836, 0.1422], ["O", 0.379, 0.6208, 0.8748], ["O", 0.8157, 0.5677, 0.9657], ["O", 0.5318, 0.0562, 0.2986], ["O", 0.3881, 0.2652, 0.2555], ["O", 0.9675, 0.7705, 0.3788], ["O", 0.6448, 0.7506, 0.3658], ["O", 0.8233, 0.7587, 0.0378], ["O", 0.939, 0.1822, 0.8311], ["Nb", 0.5954, 0.138, 0.6786], ["O", 0.9919, 0.5744, 0.5006], ["O", 0.3189, 0.056, 0.3845], ["Ta", 0.592, 0.6965, 0.5108], ["Nb", 0.271, 0.7406, 0.8801], ["O", 0.7977, 0.8812, 0.2108], ["O", 0.4676, 0.607, 0.4892], ["N", 0.2681, 0.1314, 0.873], ["Nb", 0.8327, 0.067, 0.8202], ["Nb", 0.7341, 0.7181, 0.9025], ["O", 0.2946, 0.8718, 0.2512], ["Nb", 0.285, 0.2471, 0.7589], ["O", 0.5937, 0.1438, 0.5118], ["N", 0.337, 0.8272, 0.7417], ["Nb", 0.8023, 0.8085, 0.3535], ["O", 0.434, 0.0823, 0.0835], ["O", 0.2341, 0.9414, 0.5482], ["O", 0.1509, 0.6629, 0.2426], ["O", 0.2511, 0.6372, 0.6269], ["O", 0.9669, 0.2739, 0.2424], ["Ta", 0.8712, 0.8512, 0.6494], ["O", 0.4658, 0.4754, 0.0252], ["O", 0.7803, 0.8015, 0.5304], ["N", 0.8237, 0.7711, 0.7827], ["O", 0.6396, 0.5902, 0.8466], ["O", 0.2669, 0.1651, 0.6216], ["Ta", 0.7609, 0.464, 0.8508], ["O", 0.0446, 0.1256, 0.5644], ["O", 0.7578, 0.9725, 0.3938], ["Ta", 0.0541, 0.1358, 0.2046], ["Nb", 0.1284, 0.5249, 0.0949], ["O", 0.1268, 0.3049, 0.7914], ["O", 0.2205, 0.4431, 0.1996], ["O", 0.4583, 0.8347, 0.4665], ["O", 0.0807, 0.0848, 0.3537], ["N", 0.2813, 0.8656, 0.991], ["O", 0.819, 0.6594, 0.269], ["O", 0.6688, 0.0886, 0.8305], ["O", 0.3736, 0.6821, 0.139], ["Nb", 0.4742, 0.4739, 0.8548], ["O", 0.7453, 0.2164, 0.6699], ["Nb", 0.3824, 0.1182, 0.2308], ["Nb", 0.1913, 0.1295, 0.4857], ["O", 0.3654, 0.3633, 0.8522], ["Nb", 0.3182, 0.3963, 0.3488], ["N", 0.855, 0.011, 0.6729], ["Nb", 0.817, 0.3127, 0.299], ["O", 0.1034, 0.4321, 0.977], ["O", 0.6934, 0.2199, 0.2567], ["O", 0.9763, 0.5404, 0.1461], ["Ta", 0.2006, 0.7912, 0.6336], ["O", 0.4682, 0.2209, 0.7164], ["O", 0.8826, 0.9647, 0.9381], ["Ta", 0.0276, 0.2967, 0.9181], ["O", 0.5712, 0.7527, 0.6588], ["O", 0.8313, 0.4873, 0.7121], ["O", 0.5904, 0.8057, 0.8876], ["N", 0.0605, 0.8445, 0.1183], ["O", 0.556, 0.982, 0.6607], ["O", 0.9381, 0.0447, 0.1525], ["O", 0.1373, 0.7417, 0.7886], ["Nb", 0.5047, 0.8616, 0.7533], ["O", 0.7175, 0.5839, 0.5344], ["O", 0.4513, 0.48, 0.2736], ["Nb", 0.8895, 0.1927, 0.579], ["O", 0.0641, 0.2099, 0.0449], ["O", 0.2138, 0.2684, 0.4091], ["N", 0.2072, 0.7616, 0.4553], ["O", 0.7651, 0.4373, 0.1892], ["O", 0.2662, 0.3944, 0.6472], ["O", 0.0306, 0.8229, 0.6146], ["O", 0.6341, 0.6279, 0.1154], ["O", 0.2203, 0.1005, 0.1756]]}, "run_times": ["r²SCAN and HSE06 on the channel's crystal in our DFT code (8 atoms): 8 s on 16 vCPUs (Intel Xeon).", "melt, quench and vibrations of the glass with PET-MAD, 6 runs (101 atoms): 1,889 to 2,760 s each on 4 vCPUs (AMD EPYC).", "r²SCAN relaxation of the glass in our DFT code, 6 runs (101 atoms): 226 to 754 s each on 16 vCPUs (Intel Xeon).", "levels of the glass in our DFT code, once with HSE06 and twice with dielectric-dependent PBE0, 6 runs (101 atoms): 436 to 620 s each on 16 vCPUs (Intel Xeon).", "melt and quench of the insulator on the channel with PET-MAD, 10 runs (271 atoms): 538 to 1,910 s each on 16 vCPUs (AMD EPYC, Intel Xeon).", "r²SCAN relaxation of the stack in our DFT code, 10 runs (367 atoms): 286 to 766 s each on 16 vCPUs (Intel Xeon)."]}